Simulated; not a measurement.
{"formula": "CuBeGaSe3", "space_group": "Cm", "property": "point defect", "of": {"defect": "Se vacancy", "site": ["Se", "2a", 0.4933, 0, 0.7338]}, "method": {"name": "DD-RSH-CAM supercell at one k-point, with the atoms held where r²SCAN left them after a search in PBEsol, and corrected for its size", "program": "VASP 6.6.1, with our DFT code for the band gap and the permittivities, and pydefect 0.10.1 for the correction", "known_error": "Seven anion vacancies' levels were 0.2 eV from measured ones on average."}, "notes": ["Only the nearest neighbours are listed, so longer bonds may be left out.", "The remaining notes are on the crystal's structure and ground state.", "r²SCAN puts Cu's and Ag's filled d levels too high, so such a compound's gap is typically 0.6 to 1.1 eV too narrow, and can close."], "caution": "Some of these results are doubtful; see the notes after them.", "values": {"host_band_gap_eV": 2.34, "stable_charges": [0, -1, -2], "transition_levels": [{"charges": "0/-1", "above_valence_band_eV": 1.91, "below_conduction_band_eV": 0.43}, {"charges": "-1/-2", "above_valence_band_eV": 2.16, "below_conduction_band_eV": 0.18}]}, "structure": {"cell": {"a": 12.736, "b": 3.841, "c": 5.482, "beta": 115.42}, "sites": [["Cu", "2a", 0, 0, 0], ["Be", "2a", 0.3395, 0, 0.3417], ["Ga", "2a", 0.6694, 0, 0.6829], ["Se", "2a", 0.1771, 0, 0.4139], ["Se", "2a", 0.4933, 0, 0.7338], ["Se", "2a", 0.8373, 0, 0.1153]], "relaxed_in": "r²SCAN", "starting_structure": "a calculated one, made by putting other elements into a structure from the Materials Project or the Crystallography Open Database and relaxing it with the learned potential PET-OMat"}, "ground_state": {"method": "r²SCAN", "program": "our DFT code", "energy_above_hull_meV_per_atom": 27, "magnetic_order": "none"}, "notes_on_the_results": {"notes": ["Charges from +2 to −4 were calculated, in a supercell of 54 atoms whose images lie 11.5 Å apart. There, at one mean-value k-point, away from Γ, VASP relaxed 21 defect structures with PBEsol, and then, with r²SCAN, the best at each charge that the defect held. A relaxation stops, often at its first step in the second functional, once it is predicted to gain under 4 meV more in the first or 8 meV in the second, and that gain is counted. One that runs out of steps may have up to 50 meV left. The size correction (after Kumagai and Oba) uses a static permittivity of 9.7 to 10.3 by axis. Of three sites it is on the one that is lowest at a charge of +2, by 0.21 and 0.52 eV in PBEsol. Its other charges were started only there, and on another site its levels may differ.", "VASP then ran DD-RSH-CAM on five of the defect's structures and on the perfect cell, with the atoms held. Those are the states that were stable in r²SCAN or might become so, and the hybrid hasn't tested any other charge. The valence-band top is the perfect cell's highest level, moved by r²SCAN's step from its k-point to the true top, and the gap of 2.3 eV is DD-RSH-CAM's by our DFT code. DD-RSH-CAM's share of exact exchange falls from 100% at short range to 13% at long range, which is the inverse of the crystal's electronic permittivity, and is half way between at 0.4 Å. In our tests DD-RSH-CAM gives Cu₂O its measured gap, but makes those of CuCl, CuBr and CuI 0.5 to 0.8 eV too wide.", "As the Fermi level rises through the gap, the defect's charge goes from 0 to −1, then −2. (0/−1) lies 1.91 eV above the valence-band top and 0.43 eV below the conduction-band bottom. (−1/−2) lies 2.16 eV above the valence-band top and 0.18 eV below the conduction-band bottom. No positive state was found to be stable in the gap.", "Counting from the valence-band top, the study from r²SCAN's energies, in HSE06's gap of 1.8 eV, has (0/−1) at 1.23 eV; (−1/−2) at 1.56 eV. That puts (0/−1) 0.56 eV and (−1/−2) 0.23 eV below HSE06's conduction-band bottom.", "At a charge of 0, its nearest Be (at first 2.20 Å away) moves about 0.45 Å outwards, its nearest Ga (at first 2.38 Å away) moves about 0.6 Å inwards, and its 2 nearest Cu (at first 2.39 Å away) move about 0.75 Å inwards. At a charge of −1, with one unpaired electron and 73% of the atoms' spin on one Be, one Ga, one Se and two Cu, one Cu atom nearby moves 1.6 Å towards the site, and then has 1 Cu at 2.36 Å, 1 Be at 2.37 Å, 1 Ga at 2.46 Å and 1 Se at 2.49 Å, while one other Cu atom moves 1.6 Å towards the site. At a charge of −2, one Cu atom nearby moves 1.7 Å towards the site, and then has 1 Be at 2.25 Å, 1 Cu at 2.43 Å, 1 Ga at 2.53 Å and 2 Se at 2.55 to 2.67 Å, while one other Cu atom moves 1.3 Å towards the site.", "That near the conduction-band bottom, and at so high a charge, (−1/−2) may not lie in the gap at all, given the error of the correction for the cell's size."]}, "run_times": {"this_property": ["Our DFT code, r²SCAN DFPT permittivity and Born charges with their ground state (6 atoms, 192 k-points, 1,296-point k-mesh for the density and further k-points of its own for the field's response): 89 s on 16 vCPUs (AMD EPYC).", "Our DFT code, RPA@r²SCAN dielectric matrix at one q-point with its ground state (6 atoms, 6 k-points, 1,087 empty bands, 150 eV screening cutoff): 31 s on 16 vCPUs (AMD EPYC).", "Our DFT code, DD-RSH-CAM single point (6 atoms, 135 k-points): 72 s on 16 vCPUs (AMD EPYC).", "Our DFT code, DD-RSH-CAM's screened stand-in single point with band energies (6 atoms, 135 k-points, bands at 4 k-points): 1.9 min on 16 vCPUs (AMD EPYC).", "Our DFT code, r²SCAN single point (6 atoms, 72 k-points): 5 s on 4 vCPUs (AMD EPYC 9R45).", "Our DFT code, HSE06 single point with band energies (6 atoms, 135 k-points, bands at 4 k-points): 91 s on 16 vCPUs (AMD EPYC).", "Our DFT code, r²SCAN single point with band energies (6 atoms, 144 k-points, bands at 4 k-points): 9 s on 4 vCPUs (AMD EPYC).", "Our DFT code, r²SCAN DFPT Γ-point phonons, permittivity and Born charges with their ground state (6 atoms, 192 k-points, 1,296-point k-mesh for the density and further k-points of its own for the field's response): 2.0 min on 16 vCPUs (AMD EPYC).", "pydefect, finite-size charge corrections, 25 runs: 2 s each on 4 vCPUs (AMD EPYC), summing to 50 s.", "Its runs, timed or not, include those on the perfect crystal, and the semilocal search for the defect's structures."]}}